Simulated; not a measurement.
{"formula": "RbLi2(NH2)3", "space_group": "Cmcm", "property": "spin–orbit splittings at the band edges", "method": {"name": "r²SCAN with spin–orbit coupling", "program": "dft", "known_error": "In our tests on 11 semiconductors with no atom heavier than tellurium, r²SCAN's split-off energies were typically 5% under the measured ones (in Carrier and Wei, arXiv:cond-mat/0403409), while its gaps are usually too narrow, and its spin splittings have had only one test against measurement (Sakano et al., arXiv:1205.3005)."}, "notes": ["The bands, and so the gap, were made self-consistent with spin–orbit coupling, with no atom moved.", "The crystal has an inversion, which with time reversal keeps every level twofold, so no band's spins are split.", "The remaining notes are on the crystal's structure and ground state.", "The gap in r²SCAN+rVV10 is typically 20 to 30% too narrow, by our tests."], "values": {"r²SCAN_gap_without_the_coupling_eV": 2.67, "r²SCAN_gap_with_the_coupling_eV": 2.67, "valence_top_at": "Γ", "conduction_bottom_at": "Γ", "valence_spin_splitting_meV": 0, "valence_spin_splitting_coefficient_α_eV_Å": 0, "conduction_spin_splitting_meV": 0, "conduction_spin_splitting_coefficient_α_eV_Å": 0}, "structure": {"cell": {"a": 8.504, "b": 10.826, "c": 5.21}, "sites": [["Rb", "4c", 0, 0.2159, 0.25], ["Li", "8e", 0.3544, 0, 0], ["N", "4c", 0, 0.599, 0.25], ["N", "8g", 0.2249, 0.8979, 0.25], ["H", "8g", 0.0927, 0.6589, 0.25], ["H", "8g", 0.1144, 0.9348, 0.25], ["H", "8g", 0.202, 0.8056, 0.25]], "relaxed_in": "r²SCAN+rVV10", "starting_structure": "a calculated one from the Materials Project"}, "ground_state": {"method": "r²SCAN+rVV10", "program": "dft", "energy_above_hull_meV_per_atom": 10, "magnetic_order": "none"}, "notes_on_the_results": {"notes": ["Without the coupling, neither edge is a threefold level that lies clear of the other bands, so no split-off energy is given."]}, "run_times": {"this_property": ["r²SCAN single point (24 atoms, 48 k-points): 9 s on 4 vCPUs (AMD EPYC).", "r²SCAN single point (24 atoms, 180 k-points): 6 s on 16 vCPUs (AMD EPYC).", "r²SCAN single point with band energies (24 atoms, 48 k-points, bands at 67 k-points): 7 s on 16 vCPUs (AMD EPYC).", "r²SCAN single point with band energies (24 atoms, 48 k-points, bands at 4 k-points): 4 s on 4 vCPUs (AMD EPYC).", "r²SCAN+SOC single point with band energies (24 atoms, 48 k-points, with a search for the band edges over many further k-points): 9 s on 16 vCPUs (AMD EPYC).", "Together these used 6.7 vCPU-minutes."]}}